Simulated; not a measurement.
{"formula": "Fe2B2O5", "space_group": "P1", "property": "magnetic ordering temperature, exchange couplings and magnons", "method": {"name": "r²SCAN+U (U = 2.5 eV on Fe) fit to collinear orders' energies, with a classical Monte Carlo", "program": "The DFT code and UppASD 6.0.2", "known_error": "On oxides and fluorides with a U it was mostly too low, and came within a quarter of the measured ordering temperature for 7 of 9 in our first test but only 1 of 11 in a second, where it gave 0.1 to 2 times the measured one, and it was far too high for a ferromagnetic iodide."}, "notes": ["The couplings are from the energies of collinear orders, with the relaxed crystal held. 27 runs were made, in cells of up to 18 atoms. The k-meshes have 48 to 96 points.", "The magnons are from linear spin-wave theory without anisotropy.", "The Curie–Weiss temperature is much rougher than an ordering temperature, and can have the wrong sign where couplings compete.", "A coupling's neighbours are the number of such pairs that an atom of its first site has, on average.", "With the same couplings, quantum spins S would have mean-field and Curie–Weiss temperatures (S + 1)/S times as large as these classical ones.", "With a U the couplings and magnons may still be too strong. Classical spins order too low, which can hide that in the temperature.", "An element's sites are numbered as they come in the structure.", "The remaining notes are on the crystal's structure and ground state.", "In our tests on oxides, the gap in r²SCAN with a U missed measured ones by 0.5 eV on average, and was about as often too wide as too narrow.", "r²SCAN+U can choose the wrong magnetic order, or give one to a crystal that really has none."], "caution": "Some of these results are doubtful; see the notes after them.", "structure": {"cell": {"a": 3.167, "b": 4.977, "c": 6.44, "alpha": 68.79, "beta": 88.47, "gamma": 87.11}, "sites": [["Fe", "1a", 0, 0, 0], ["Fe", "1a", 0.4931, 0.51, 0.5945], ["B", "1a", 0.558, 0.4456, 0.1095], ["B", "1a", 0.9189, 0.0803, 0.4948], ["O", "1a", 0.0187, 0.1856, 0.6559], ["O", "1a", 0.4934, 0.7322, 0.0585], ["O", "1a", 0.5135, 0.3115, 0.9616], ["O", "1a", 0.6744, 0.2909, 0.3295], ["O", "1a", 1.0033, 0.8119, 0.4934]], "relaxed_in": "r²SCAN+U (U = 2.5 eV on Fe)", "starting_structure": "a calculated one from the Alexandria database"}, "values": {"neel_temperature_K": 25, "mean_field_temperature_K": 38, "curie_weiss_temperature_K": 4.1, "model_keeps_the_order": true, "magnon_bandwidth_meV": 7.3, "fastest_magnon_speed_km_per_s": 1.4, "slowest_magnon_speed_km_per_s": 0.63, "mean_spins_with_what_they_induce_μB": {"Fe1": 4.0, "Fe2": 4.0}, "chief_couplings": [{"pair": "Fe1–Fe1", "distance_Å": 3.17, "neighbours": 2, "spins": "parallel", "J_meV": 1.48}, {"pair": "Fe1–Fe1", "distance_Å": 4.98, "neighbours": 2, "spins": "opposed", "J_meV": -2.24}, {"pair": "Fe1–Fe1", "distance_Å": 5.76, "neighbours": 2, "spins": "opposed", "J_meV": -0.28}, {"pair": "Fe2–Fe2", "distance_Å": 3.17, "neighbours": 2, "spins": "parallel", "J_meV": 0.6}, {"pair": "Fe2–Fe2", "distance_Å": 4.98, "neighbours": 2, "spins": "opposed", "J_meV": -0.45}, {"pair": "Fe2–Fe2", "distance_Å": 5.76, "neighbours": 2, "spins": "opposed", "J_meV": -0.3}, {"pair": "Fe2–Fe2", "distance_Å": 6.44, "neighbours": 2, "spins": "opposed", "J_meV": -0.16}, {"pair": "Fe1–Fe2", "distance_Å": 3.29, "neighbours": 1, "spins": "parallel", "J_meV": 1.0}, {"pair": "Fe1–Fe2", "distance_Å": 3.33, "neighbours": 1, "spins": "parallel", "J_meV": 1.81}, {"pair": "Fe1–Fe2", "distance_Å": 4.03, "neighbours": 1, "spins": "parallel", "J_meV": 0.04}, {"pair": "Fe1–Fe2", "distance_Å": 4.06, "neighbours": 1, "spins": "parallel", "J_meV": 0.1}, {"pair": "Fe1–Fe2", "distance_Å": 4.38, "neighbours": 1, "spins": "opposed", "J_meV": -0.09}, {"pair": "Fe1–Fe2", "distance_Å": 4.54, "neighbours": 1, "spins": "opposed", "J_meV": -0.17}, {"pair": "Fe1–Fe2", "distance_Å": 5.47, "neighbours": 1, "spins": "opposed", "J_meV": -0.15}, {"pair": "Fe1–Fe2", "distance_Å": 5.59, "neighbours": 1, "spins": "opposed", "J_meV": -0.15}]}, "ground_state": {"method": "r²SCAN+U", "program": "dft", "energy_above_hull_meV_per_atom": 65, "magnetic_order": "antiferromagnetic"}, "notes_on_the_results": {"notes": ["They are fitted to E = −Σ J e·e over pairs of unit vectors, so a positive J favours parallel spins. There are 16 couplings, out to 6.4 Å, which take in those of longer bonds. Of the couplings, 1 is too small to tell from none, and taken as none. The fit has no separate term for 9 bonds within that reach, the shortest at 5.54 Å, so their couplings are either missing or taken in by others. The model lacks a coupling between spins two steps apart along a row of neighbours, at 6.3 Å, which no order in a merely doubled cell can show. The fit misses the energies by 0.01 meV per spin, where those energies span 7.1 meV per spin.", "All of one atom's couplings add up to: Fe1 +11.5, Fe2 +6.52 meV. In such a sum each counts as positive where it favours this order. In the model, parallel spins lie 4.0 meV per spin above this order, with the structure held.", "In the model this order is stable against every small turn, so no spiral, canting or other order lies lower. But the coupling that the model lacks, two steps along a row, can turn such an order into a spiral, and usually lowers the ordering temperature. So a spiral isn't ruled out for the crystal.", "The remaining notes are on the crystal's structure and ground state.", "Another structure of this formula, one from the Materials Project in space group P-1, lies 57 meV per atom below the crystal.", "The lowest calculated mixture of competing phases rests on the fitted energy of Fe, with which that metal's compounds are usually off by 0.1 eV for each of its atoms, and seldom by over 0.3. Alloys and other metal-rich compounds of Fe are left out in r²SCAN+U, and one of them might lower the mixture."]}, "run_times": {"this_property": ["r²SCAN+U single point, 25 runs (18 atoms, spin-polarised): from 8 s (48 k-points) to 35 s (64 k-points) on 16 vCPUs, summing to 5.9 min.", "r²SCAN+U single point, 2 runs (9 atoms, 96 k-points, spin-polarised): 38 s each on 4 vCPUs (Intel Xeon).", "UppASD, classical Heisenberg Monte Carlo temperature scan with the model's ground state and spin waves (4 spins and 30 couplings per cell, supercells of some thousands of spins): 22 s on 16 vCPUs (AMD EPYC).", "Together these used 1.8 vCPU-hours."]}}